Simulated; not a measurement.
{"film": "amorphous In–Ga oxide (In:Ga = 3:1)", "defect": "one added H", "method": "Plane-wave PAW DFT in VASP 6.6.1, with the potentials In_d, Ga_d_GW, Zn, O and H, at 450 eV, in a periodic amorphous cell of about 72 metal atoms, made self-consistent at the one k-point (¼, ¼, ¼). Each run begins with a rough one in PBEsol, which in a charged cell gives a BRMIX warning, as it starts from neutral atoms. Every run is a single point at a structure that r²SCAN relaxed in our DFT code, in a cell that a learned potential had quenched. A defect's structure is a minimum from a search about one site. It needn't be the lowest there, nor its charge the stable one. The cell has one defect for about 100 O, and a uniform background cancels any charge. Its O are matched to the perfect film's by the least movement, which also names any vacant site, and a distance from the defect is from the nearest of that site and its H. r²SCAN and LAK are meta-GGAs, and HSE06 is a screened hybrid. A shift is a core electron's binding energy, as XPS sees it, less its element's mean in the perfect cell. An initial-state shift has no hole, and is that of the depth of r²SCAN's 1s level, for the metals too. A shift with the hole comes from the cost in total energy of taking an electron from one atom's O 1s, In 3d, Ga 2p or Zn 2p shell and out of the cell, while the valence electrons relax, without spin, and the atoms and the other core electrons are held. That cost less the 1s level's depth is set against its mean over eight O, or two atoms of that metal, drawn at random from the perfect cell, and the difference is added to the initial-state shift. A defect's cell is aligned with the perfect one on the levels of the half of the atoms that lie furthest from the defect. The atoms described are any hydroxyl's O, the nearest metal to any H on metal and, where electrons are trapped, the nearby metal or pair of metals whose spheres gain most s electrons in r²SCAN. Beside an H, those must also match the metals that hold the electrons in our DFT code. If that leaves no O or no metal, the most changed one is added, which is that within 4 Å whose 1s level the defect moves most, up or down. In, Ga and Zn count as bonded to O within 2.65, 2.35 and 2.5 Å, and to H within 2.45, 2.2 and 2.25, and H to O within 1.3.", "film's_making": "The film is modelled by 8 cubic, periodic and stoichiometric cells of 180 atoms, with no surface and no hydrogen of their own. A learned potential cooled each from a melt, at 10 K/ps from 1,900 to 700 K, at no pressure. r²SCAN relaxed the cells to zero pressure, though a cube keeps a shear stress of about 1 GPa, and aged them: it put a vacancy (neutral, and +2) or a proton at each O, or a hydride beside each metal atom, relaxed, undid that and relaxed again, and kept any form that was over 0.04 eV lower with no O–O or metal–metal bond. A wider search can still find lower ones. A sputtered or ALD film isn't made so, and its structure may differ.", "known_errors": "An initial-state shift can have the wrong sign beside a defect: in our first 450 or so defects, r²SCAN's hole added 0.4 to 1.0 eV at a hydroxyl, and took 0.3 to 1.0 eV from a metal with trapped electrons, 0.2 ± 0.1 from a hydride's metal and 0.1 ± 0.2 from an O beside a vacancy. Beside a charged defect that was alone, with no free carriers, the shifts would be roughly 0.2 eV higher for each positive charge and lower for each negative one, which can be 100% of them, and that isn't added. The few drawn atoms leave the zero of the shifts with a hole unsure by about 0.04 eV, or 8% of a shift of 0.5 eV. In five defects' cells, a cutoff of 600 eV or four k-points moved r²SCAN's shifts by at most 0.01 eV, or 2% of their mean size. Between gases, such shifts were within about 5% of those of PySCF with all electrons, though each metal had only two or three gases. No larger cell was tried, and no second code has repeated a film.", "lab_check": "Against hydroxyls' measured O 1s shifts in eight crystalline hydroxides and oxyhydroxides, r²SCAN's were 14% (0.16 eV) off on average, mostly too small, which passes our bar of 25%. LAK's and HSE06's were 12% off. In amorphous InGaZnO₄, ZnGa₂O₄ and ZnAl₂O₄, seven separations of O 1s from a metal's line, less the same in that metal's own oxide, were 92% (0.23 eV) off in r²SCAN, which misses that bar, though the sources themselves scatter by 0.1 to 0.3 eV. The shifts of metal–metal bonds in GaSe and InSe had the right sign and were 33% too small, but are too few for a test. No shift at a vacancy or a hydride was checked.", "series": "XPS shifts: added H atoms in amorphous In–Ga oxide (In:Ga = 3:1)", "cell": {"name": "cell 7, site 99", "atoms_with_no_defect": "In54 Ga18 O108", "side_Å": 13.26, "film's_density_g/cm³": 6.51}, "charge": "−1", "hydrogen_is": "a hydroxyl", "atoms_within_4_Å_of_the_defect_or_described_below,_by_their_numbers_in_this_cell,_xyz_in_Å": "H 180: 0.00 0.00 0.00; O 164: 0.73 0.59 0.25; O 99: -0.79 -1.63 -1.58; O 136: -2.19 1.16 -0.26; O 100: 0.83 -2.20 0.89; In 43: 1.58 -0.52 1.89; O 102: -0.57 -0.09 2.53; Ga 60: -0.81 2.46 -0.66; O 167: 0.05 1.67 -2.10; In 19: 2.16 1.17 -1.37; In 42: 1.11 -2.33 -1.20; O 82: 1.66 -0.66 -2.39; In 53: -2.26 0.99 1.84; In 12: -0.51 -0.18 -3.09; O 95: -1.08 3.04 1.23; Ga 63: -0.40 -3.34 1.62; O 73: 0.78 3.64 -0.55; O 155: -2.18 -3.00 1.48; In 50: 3.59 2.52 0.73", "about_this_form": ["Its H is bonded as at charge +1, and metals nearby trap the two further electrons. Except in Ga-rich films with no In, such forms nearly always lie over their site's form at +1 in HSE06, even with the Fermi level at the conduction edge."], "atoms": [{"line": "O 1s of atom 164", "is": "a hydroxyl's O", "neighbours_(and_how_many_O_each_metal_has)": "In at 2.16 Å (6 O), In at 2.24 Å (4 O); H at 0.973 Å", "from_the_defect_Å": 0.97, "in_the_perfect_film": "In at 2.03 Å (6 O), In at 2.09 Å (5 O), In at 2.16 Å (6 O)", "moved_from_there_Å": 1.63, "initial-state_shift_in_r²SCAN_eV": 0.17, "of_which_the_change_from_the_perfect_film_eV": 0.14, "shift_with_the_hole_eV": {"r²SCAN": 0.74, "LAK": 0.84, "HSE06": 0.7}}, {"line": "In 3d of atom 19", "is": "a metal with a share of the trapped electrons", "neighbours": "O at 2.15, 2.24, 2.29 and 2.29 Å; nearest metal In at 2.88 Å", "from_the_defect_Å": 2.81, "in_the_perfect_film": "O at 2.03, 2.10, 2.13, 2.40, 2.45 and 2.51 Å; nearest metal In at 3.29 Å", "moved_from_there_Å": 0.52, "s_electrons_gained_in_r²SCAN": 0.13, "initial-state_shift_in_r²SCAN_eV": 0.22, "of_which_the_change_from_the_perfect_film_eV": -0.19, "shift_with_the_hole_eV": {"r²SCAN": -0.45, "LAK": -0.43, "HSE06": -0.52}}, {"line": "In 3d of atom 50", "is": "a metal with a share of the trapped electrons", "neighbours": "O at 2.13, 2.20, 2.22 and 2.37 Å; nearest metal In at 2.88 Å", "from_the_defect_Å": 4.44, "in_the_perfect_film": "O at 2.09, 2.13, 2.14, 2.15 and 2.17 Å; nearest metal In at 3.20 Å", "moved_from_there_Å": 0.36, "s_electrons_gained_in_r²SCAN": 0.11, "initial-state_shift_in_r²SCAN_eV": 0.04, "of_which_the_change_from_the_perfect_film_eV": 0.3, "shift_with_the_hole_eV": {"r²SCAN": -0.6, "LAK": -0.61, "HSE06": -0.65}}], "other_atoms_within_4_Å": {"columns": "the atom (and its neighbours), its distance from the defect in Å, its initial-state shift in r²SCAN, and the change in that from the perfect film, in eV", "rows": ["O 99 (In3) 2.40 -0.24 0.13", "O 136 (In2Ga) 2.50 -0.09 0.04", "O 100 (In2Ga) 2.51 -0.28 -0.15", "In 43 (6 O) 2.52 -0.15 -0.07", "O 102 (In2Ga) 2.59 -0.28 -0.21", "Ga 60 (5 O) 2.67 -0.04 -0.02", "O 167 (In3Ga) 2.69 -0.02 -0.07", "In 42 (5 O) 2.85 -0.12 0.07", "O 82 (In4) 2.98 -0.38 -0.04", "In 53 (5 O) 3.08 0.19 0.01", "In 12 (6 O) 3.14 0.38 0.04", "O 95 (In2Ga2) 3.45 0.12 -0.03", "Ga 63 (4 O) 3.73 -0.36 -0.06", "O 73 (InGa2) 3.76 -0.23 0.13", "O 155 (In2Ga) 3.99 -0.08 0.09"]}, "initial-state_shifts_in_r²SCAN_of_the_cell's_107_O_other_than_a_hydroxyl's": {"mean_change_from_the_perfect_film_of_the_9_within_4_Å_eV": -0.01, "greatest_eV": {"here": 0.9, "at_the_same_sites_in_the_perfect_film": 0.94}, "number_over_+0.8_eV": {"here": 2, "at_the_same_sites_in_the_perfect_film": 2}}, "rough_addition_to_the_shifts_beside_the_defect_if_it_were_alone,_with_no_background_or_free_carriers,_as_a_point_charge_in_the_film's_calculated_static_permittivity_eV": -0.17, "mean_seconds_for_one_hole_on_16_vCPUs,_with_the_last_two_starting_from_r²SCAN's_orbitals": {"the start in PBEsol": 347, "r²SCAN": 446, "LAK": 796, "HSE06": 2763}, "run_times": ["r²SCAN ground state, with core levels and field gradients, in VASP, 2 runs (180 to 181 atoms): 572 to 654 s each on 16 vCPUs (Intel Xeon).", "single points with a core hole in r²SCAN, then LAK, then HSE06, in VASP, 3 runs (181 atoms): 4,029 to 4,885 s each on 16 vCPUs (AMD EPYC, Intel Xeon).", "LAK ground state, with core levels and field gradients, in VASP (181 atoms): 949 s on 16 vCPUs (Intel Xeon).", "HSE06 ground state, with core levels and field gradients, in VASP (181 atoms): 2,677 s on 16 vCPUs (Intel Xeon)."]}